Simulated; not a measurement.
{"formula": "Pd4Bi3", "space_group": "I4/mmm", "property": "electric field gradients and quadrupole couplings", "method": {"name": "r²SCAN", "program": "dft", "known_error": "In our tests on 74 crystals, 83 quadrupole couplings of various elements lay typically 10% from the measured ones, and within 25% four times in five, though small ones can be far off."}, "notes": ["Spin–orbit coupling is left out, which can move the gradients at and beside Bi. In our tests it moved some heavy elements' by next to nothing, and Bi's in Bi₂Se₃ by over half."], "caution": "Some of these results are doubtful; see the notes after them.", "values": {"sites": null}, "structure": {"cell": {"a": 3.567, "c": 22.155}, "sites": [["Pd", "4e", 0, 0, 0.2832], ["Pd", "4e", 0, 0, 0.4218], ["Bi", "2a", 0, 0, 0], ["Bi", "4e", 0, 0, 0.1541]], "relaxed_in": "r²SCAN", "starting_structure": "a calculated one from the Alexandria database"}, "ground_state": {"method": "r²SCAN", "program": "dft", "energy_above_hull_meV_per_atom": 85, "magnetic_order": "none"}, "notes_on_the_results": {"notes": ["The gradients are for atoms at rest. Vzz is the tensor's principal value of largest size, in 10²¹ V/m², and η its asymmetry. C_Q is the size of eQVzz/h, for ²⁰⁹Bi, which has spin 9/2 and Q = −422 mb (arXiv:2503.19488). A site's number counts its element's sites in the structure's order. None is given as a value, since a gradient at Bi didn't settle.", "The gradient at Bi1 didn't settle, since its Vzz of about −1.92 changes by 0.56 on a coarser mesh of k-points.", "At Bi2, Vzz = −9.78 along c (towards a neighbouring Pd) and η = 0, so ²⁰⁹Bi has C_Q = 99.8 MHz and its highest NQR line at 16.6 MHz.", "By Löwdin's projections, Bi2's p orbital along the axis of Vzz holds 1.05 electrons, and the two across it 1.01 each on average. These counts move charge from anions to cations, so they compare only between sites with like neighbours, and to about 0.03 electron. In our tests an imbalance of under 0.2 electron followed the gradient poorly.", "Vzz at other sites: Pd1 +0.98, Pd2 −2.87.", "At another element's site that isn't called unsure, a coarser mesh of k-points may change the gradient by up to a quarter, or by 0.04 × 10²¹ V/m² where it is small."]}, "run_times": {"this_property": ["r²SCAN single point with electric field gradients (7 atoms, 3,125 k-points, 800 eV cutoff): 35 s on 16 vCPUs (AMD EPYC).", "r²SCAN single point with electric field gradients (7 atoms, 1,323 k-points, 800 eV cutoff): 54 s on 4 vCPUs (AMD EPYC).", "r²SCAN single point (7 atoms, 675 k-points): 20 s on 4 vCPUs (AMD EPYC).", "Together these used 14 vCPU-minutes."]}}